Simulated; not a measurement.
{"step": "Si2* → 2 Si*", "face": "RhAl(110)", "about": "Part of a survey of atoms and small clusters of C, B, Si and P, some with N or O, which a precursor or co-reactant might leave in the thermal atomic layer deposition of RhAl on itself. The slab was cut from the crystal at rev-vdW-DF2's lattice (a = 2.990 Å), and is 6.4 Å thick, with its lowest 50% of atoms held and Al and Rh outermost. In rev-vdW-DF2 it had the lowest surface energy of 8 endings of 5 low-index faces that aren't polar, each in its smallest cell, at chemical potentials midway between those of the film's equilibria with its two neighbouring solids. In rev-vdW-DF2's tests of this slab with Cl, CO and an adatom, a finer k-mesh than the energies' moved an energy of adsorption by up to 0.04 eV (2.3%), a wider cell (where the site was the same) by 0.009 eV (0.5%), and more held layers by 0.06 eV (3.7%), where the percentages are of those energies' mean size.", "method": "Plane-wave PAW DFT in our DFT code. rev-vdW-DF2 made the structures and vibrations, from starts that learned potentials proposed, and r²SCAN+rVV10, optB88-vdW and RPBE are single points on those structures. optB88-vdW is close kin to rev-vdW-DF2, so their agreement shows little, and RPBE has no dispersion, so it binds large fragments too weakly. A star marks what is adsorbed. Each fragment is alone in its cell on a clean face, where a film that grows is crowded and rough. Energies are electronic, with no zero-point energy unless they say so. The slab is Al32Rh32, with its lowest 32 atoms held, in a cell of 1.01 nm² by 22.5 Å, with a dipole correction. Its k-mesh is 2×2 shifted for structures and 3×3 for energies, which are extrapolated from a Gaussian smearing of 0.2 eV. Each energy had a search for lower electronic states. rev-vdW-DF2's also tested for a magnet, and the other methods have spin only where it found one. Wavenumbers are with the slab held still, so by the reduced mass the stretch of a bond to one of its atoms is too low, by up to about half where that atom is much the lighter. Reactants and products are each at their lowest found, and apart, from runs that aren't among those timed here. Atoms count as bonded within 1.22 times the sum of their covalent radii plus 0.1 Å, and hollows of different stacking aren't told apart.", "search": "The learned potential PET-MAD began 18 scans and 40 guesses with the bonds half made, and refined the lowest, which it also tried at 24 other places. Another learned potential climbed from 32 copies of the lowest tops. DFT tried 3 of the lowest paths, and a lower one may exist. Moves between sites and conformers are taken to be faster than the step. One calculator jumped between all these structures, which is the likely cause of any warning on its trajectory's energy.", "known_errors": ["Against 15 barriers of small molecules on Ru, Rh, Ir and NiAl, derived from measurements (three are those of functionals that match molecular beams, one of them RPBE), the mean absolute error was 0.41 eV (46% of the mean size) in rev-vdW-DF2, 0.50 (55%) in r²SCAN+rVV10, 0.35 (39%) in optB88-vdW and 0.16 (18%) in RPBE. On average rev-vdW-DF2 put the 7 from the gas 0.56 eV (77%) too low, the 5 splittings on the surface 0.29 eV (31%) too low and the 3 recombinations 0.28 eV (22%) too high. In rev-vdW-DF2, 29 differences between them of over 0.2 eV (0.87 on average) were 58% off, and 86% had the right sign. So rev-vdW-DF2 missed our pass mark (0.2 eV and 25%, with differences under 50% off and 85% right in sign). RPBE met it. Trends between faces are barely tested. No measured case had a halogen, a precursor or a large ligand, or was on Mo or a silicide.", "No measured case had B, Si, P, a bare cluster or a C–C scission, and the error in an energy of formation grows with each atom.", "A random 162 steps were searched again on PET-MAD alone, about three times as hard and from another seed. In rev-vdW-DF2 its top was over 0.1 eV lower (about 14% of a typical barrier) in 24, and that much higher in 11. Only 10 of the lower ones were converged saddles that lead to the products, and those were at most 0.5 eV lower.", "As a test of the program alone, VASP made r²SCAN+rVV10 single points on the same structures for 1099 steps of smaller fragments without spin. Its barriers differed from our DFT code's by a mean 0.004 eV (0.6% of their mean size), and by at most 0.03."], "outcome": "The top is a saddle that was converged on DFT's forces, with a negative curvature along its mode. DFT relaxations from its two sides gave the structures before and after it. Those could stop at 0.05 eV/Å, so either may be a shelf and no true minimum.", "top_above_the_reactants_eV": {"rev-vdW-DF2": 0.05, "r²SCAN+rVV10": 0.09, "optB88-vdW": 0.05, "RPBE": 0.11, "range": "0.06 eV, of values near zero (0.04 eV without RPBE)"}, "reaction_energy_eV": {"rev-vdW-DF2": -0.1, "r²SCAN+rVV10": -0.1, "optB88-vdW": -0.1, "RPBE": -0.02, "range": "0.08 eV, of values near zero (0.00 eV without RPBE)", "signs": "too near zero to tell"}, "rates": {"about": "By transition-state theory, at kT/h over the highest in free energy of the top and the two sides, with no tunnelling, diffusion or count of equivalent paths. Where two fragments meet, a constant is per site, and is to be multiplied by both coverages. The adsorbate's atoms vibrate harmonically on a rigid slab, with imaginary modes and those under 50 cm⁻¹ raised to that, which understates the entropy of what is loosely bound.", "°C": [200, 300, 400], "forward": {"rev-vdW-DF2_zero_point_change_to_the_top_eV": -0.01, "rev-vdW-DF2_prefactor_over_the_top_at_300_°C_per_s": "4.5e+12", "log10_rate_constant_per_s": {"rev-vdW-DF2": [12.2, 12.3, 12.3], "r²SCAN+rVV10": [11.8, 12.0, 12.1], "optB88-vdW": [12.2, 12.3, 12.4], "RPBE": [11.6, 11.8, 11.9], "range": [0.6, 0.5, 0.5], "range_without_RPBE": [0.4, 0.3, 0.3]}}, "backward": {"rev-vdW-DF2_zero_point_change_to_the_top_eV": -0.01, "rev-vdW-DF2_prefactor_over_the_top_at_300_°C_per_s": "3.6e+12", "log10_rate_constant_per_s": {"rev-vdW-DF2": [11.0, 11.3, 11.5], "r²SCAN+rVV10": [10.6, 11.0, 11.2], "optB88-vdW": [11.0, 11.3, 11.5], "RPBE": [11.3, 11.5, 11.7], "range": [0.7, 0.5, 0.5], "range_without_RPBE": [0.4, 0.3, 0.3]}}}, "in_rev-vdW-DF2": {"apart": {"Si2*": "Si to 1 Al and 2 Rh (×2)", "Si*": "Si to 2 Al and 2 Rh"}, "along_the_path": {"before": {"eV_against_the_top_on_the_structures_mesh": -0.1, "parting_Si1–Si2_Å": 2.58, "bonded": "Si to 1 Al and 2 Rh (×2)"}, "top": {"eV_against_the_top_on_the_structures_mesh": 0.0, "parting_Si1–Si2_Å": 3.39, "bonded": "Si to 1 Al and 2 Rh (×2)"}, "after": {"eV_against_the_top_on_the_structures_mesh": -0.07, "parting_Si1–Si2_Å": 4.28, "bonded": "Si to 2 Al and 2 Rh (×2)"}}, "at_the_top": {"bonds_to_the_slab_Å": {"Si1–Rh(s)": [2.35, 2.35], "Si1–Al(s)": [2.58], "Si2–Rh(s)": [2.35, 2.35], "Si2–Al(s)": [2.58]}, "bader_charge_e": 0.59, "bader_charges_e": {"Si1": 0.29, "Si2": 0.29}, "work_function_eV": {"clean": 5.05, "with_it": 4.92}, "d_band_centre_of_the_bonded_atoms_when_clean_eV": -1.61, "largest_move_of_a_slab_atom_Å": 0.26, "wavenumbers_cm-1": "76i 146 205 212 297 299", "structure_Å": "Si1 0.00 0.00 1.69; Si2 2.77 -1.96 1.69; Al(s) 1.38 -0.98 -0.26; Rh(s) -1.20 -0.96 -0.08; Rh(s) 0.51 1.46 -0.08; Rh(s) 3.97 -0.99 -0.08; Rh(s) 2.26 -3.41 -0.08"}}, "doubts": ["Some of these results are doubtful; see the notes after them."], "notes_on_the_results": {"doubts": ["Si2* has Si and Si 2.59 Å apart, well beyond a single bond, so they're neighbours with at most a weak bond, and parting them may be no more than a hop."]}, "run_times": ["a search for a fragment's poses with the learned potential PET-MAD (66 atoms): 153 s on 16 vCPUs (Intel Xeon).", "a search for a step's saddles with the learned potential PET-MAD (66 atoms): 206 s on 16 vCPUs (AMD EPYC).", "rev-vdW-DF2 search for a saddle and its ends in our DFT code, with the learned potential PET-MAD choosing the steps, 2 runs (66 atoms): 325 to 1,638 s each on 16 vCPUs (Intel Xeon).", "rev-vdW-DF2 relaxation of a slab in our DFT code (64 atoms): 21 s on 16 vCPUs (AMD EPYC).", "rev-vdW-DF2 single point on a slab in our DFT code, with a search for lower electronic states, 3 runs (64 to 66 atoms): 12 to 170 s each on 16 vCPUs (AMD EPYC, Intel Xeon).", "r²SCAN+rVV10 single point on a slab in our DFT code, with a search for lower electronic states, 2 runs (64 to 66 atoms): 55 to 101 s each on 16 vCPUs (AMD EPYC).", "optB88-vdW single point on a slab in our DFT code, with a search for lower electronic states, 2 runs (64 to 66 atoms): 19 to 52 s each on 16 vCPUs (AMD EPYC, Intel Xeon).", "RPBE single point on a slab in our DFT code, with a search for lower electronic states, 2 runs (64 to 66 atoms): 15 to 16 s each on 16 vCPUs (AMD EPYC).", "searches for saddles and their ends with a learned potential, and not DFT (66 atoms): 18 s on one shared H100.", "rev-vdW-DF2 force constants of an adsorbate by finite differences in our DFT code (66 atoms): 107 s on 16 vCPUs (AMD EPYC)."]}